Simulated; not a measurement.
{"formula": "V2Ru3Si2", "space_group": "R3m", "property": "optical response and colour of a metal", "method": {"name": "r²SCAN", "program": "dft", "known_error": "In our tests on 21 metals, its reflectance near 633 nm missed the measured one by 4 percentage points in the median, but by 19 to 28 in copper, TiN and AuAl₂, and in an earlier test by 38 in VN."}, "notes": ["The spectrum is that of independent particles, without local fields or spin–orbit coupling. The free electrons' damping isn't calculated, but taken as 0.1 eV. The transitions between bands are smeared by 0.1 eV, and their lifetimes, which would smooth peaks and dips, are left out.", "A reflectance is a flat surface's at normal incidence, and the colour is that of its mirror reflection in daylight. They and ε are means over polarisations. The film is free-standing and has that mean ε, and the sunlight is AM1.5G. The sphere is far smaller than the wavelength, and a value for a range is a mean over photon energy."], "caution": "Some of these results are doubtful; see the notes after them.", "values": {"unscreened_plasma_energy_of_free_electrons_eV": null, "polarisation_of_plasmon_and_onset": "none, as they are those of the mean ε", "lowest_plasmon_eV": null, "interband_onset_eV": 0.64, "reflectance_percent": {"450 nm": 60, "550 nm": 59, "633 nm": 60, "650 nm": 60}, "permittivity_at_633_nm": {"ε1": 28, "ε2": 39}, "interband_ε2": {"0.5 eV": 0.04, "0.75 eV": 2.9, "1 eV": 6.0, "1.25 eV": 20, "1.5 eV": 28, "2 eV": 39, "3 eV": 29, "5 eV": 12}, "colour_CIELAB": {"L*": 81, "a*": 1, "b*": 0, "C*": 1}, "sunlight_absorbed_by_an_opaque_piece_percent": 43, "daylight_through_a_10_nm_film_percent": 10, "width_of_hyperbolic_range_eV": 0.0, "absorption_of_a_small_sphere_in_water_um2_per_um3": {"400 to 700 nm": 6.5, "700 to 1350 nm": 1.2}, "mean_interband_ε2_from_800_to_2500_nm": 11}, "structure": {"cell": {"a": 4.103, "c": 19.985}, "sites": [["V", "3a", 0, 0, 0], ["V", "3a", 0, 0, 0.4884], ["Ru", "3a", 0, 0, 0.1198], ["Ru", "3a", 0, 0, 0.6185], ["Ru", "3a", 0, 0, 0.8696], ["Si", "3a", 0, 0, 0.2515], ["Si", "3a", 0, 0, 0.74]], "relaxed_in": "r²SCAN", "starting_structure": "a calculated one from the Open Quantum Materials Database"}, "ground_state": {"method": "r²SCAN", "program": "dft", "energy_above_hull_meV_per_atom": 49, "magnetic_order": "none"}, "notes_on_the_results": {"notes": ["In this method it is a semimetal, whose few free carriers depend on how the Fermi level is smeared. Their plasma energy comes out about 0.5 eV (0.5 across c and 0.4 along c), which is too rough to count as a value, and the plasmon gets none either.", "Up to 8 eV, the mean ε₂ of the transitions between bands has a local peak of 39 at 2.0 eV. It first reaches 1 at 0.64 eV.", "At 633 nm, depending on the polarisation, it reflects 61% across c and 59% along c, a contrast of 2 points.", "The absorption of a small sphere of it in water has no strong, clear peak between 0.5 and 5 eV, but rises to 44 μm² per μm³ by 5 eV. The sphere's plasmon needs ε₁ near −3.5 and a small ε₂.", "The remaining notes are on the crystal's structure and ground state.", "The ground state's bands, in r²SCAN, touch or overlap only slightly, and that functional can close a real gap."]}, "run_times": {"this_property": ["r²SCAN single point with independent-particle optics (7 atoms, 784 k-points, 98 bands, k·p interpolation between the k-points): 71 s on 4 vCPUs (AMD EPYC)."]}}